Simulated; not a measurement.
{"formula": "CeMn4S8", "space_group": "R-3m", "property": "relaxed structure and formation energy", "method": {"name": "r²SCAN", "program": "dft", "known_error": "On magnetic metals in our tests, it missed measured formation enthalpies by 0.08 eV per atom and volumes by 2% on average. Its competing phases and elements may have used any of our builds. Put on one zero, their energies agreed within 0.13 meV per atom in nine of ten, but about one magnetic run in fifty ended in another state."}, "notes": ["A learned potential took the relaxation's first steps, and DFT finished it. No distortion of lower symmetry was looked for, except any that an order of spins or orbitals brings, so the crystal may be unstable against one.", "The hull is built from a list of measured and predicted phases of these elements, in the same method. Most of those were relaxed by a learned potential and then loosely by DFT, which in a few left the potential's cell as it was.", "In our tests the cohesive energies of 22 transition metals missed by 0.4 eV per atom on average, and a compound carries its elements' errors in proportion.", "The states at the Fermi level are averaged over about 0.1 eV.", "A label such as Mn1 counts that element's sites, in the structure's order.", "The formation energy is relative to fcc Ce, antiferromagnetic δ-Mn (lower in r²SCAN than its usual form) and orthorhombic S₈.", "Our list of phases has no other structure of this formula, so none was compared.", "r²SCAN leaves the 4f electron of trivalent Ce at the Fermi level, which can make an insulator a metal. A partly filled 4f shell has several states in r²SCAN, and a calculation can end in one that is up to 0.1 eV per atom above the lowest.", "Without a U, r²SCAN can turn an insulating sulfide or selenide with moments into a metal, as r²SCAN did GaV₄S₈ in our tests, though most such metals had no gap in HSE06 either.", "r²SCAN can give a metal moments that are too large, or that the real one lacks, and can choose the wrong order.", "The moment on Ce is the spin alone, without the orbital moment, which opposes the spin and is usually larger."], "caution": "Some of these results are doubtful; see the notes after them.", "structure": {"cell": {"a": 7.037, "c": 19.337}, "sites": [["Ce", "3a", 0, 0, 0], ["Mn", "3b", 0, 0, 0.5], ["Mn", "9d", 0.5, 0, 0.5], ["S", "6c", 0, 0, 0.2324], ["S", "18h", 0.1654, 0.8346, 0.0963]], "relaxed_in": "r²SCAN", "before_relaxation": {"source": "a calculated one from the Alexandria database", "space_group": "R-3m", "cell": {"a": 6.875, "c": 19.198}, "sites": [["Ce", "3a", 0, 0, 0], ["Mn", "3b", 0, 0, 0.5], ["Mn", "9d", 0.5, 0, 0.5], ["S", "6c", 0, 0, 0.2326], ["S", "18h", 0.1656, 0.8344, 0.0986]]}}, "values": {"formation_energy_eV_per_atom": -1.11, "energy_above_hull_meV_per_atom": 73, "cohesive_energy_eV_per_atom": 4.23, "band_gap_eV": 0.0, "states_at_fermi_level_per_eV_per_atom": 0.42, "unenhanced_sommerfeld_coefficient_mJ_per_K2_per_mol_of_atoms": 1.0, "density_g_per_cm3": 3.7, "volume_Å3_per_atom": 21.26, "magnetic_order": "ferrimagnetic", "kind_of_order_is_decided_in_this_method": false, "net_moment_μB_per_formula_unit": 1.88, "dimensions_of_bonding": 3, "is_polar": false, "nearest_neighbours_Å": {"Mn–S": 2.4, "Ce–S": 2.74}, "neighbours": {"Ce": "6 S at 2.74 Å [CeS₆ octahedron, angles 79 to 101°]", "Mn1": "6 S at 2.46 Å [MnS₆ octahedron]", "Mn2": "6 S (2 at 2.40 and 4 at 2.44 Å) [MnS₆ octahedron, angles 87 to 93°]", "S1": "3 Mn at 2.40 Å", "S2": "3 Mn (2 at 2.44 and 1 at 2.46 Å) and 1 Ce at 2.74 Å"}, "shortest_distances_of_other_pairs_Å": {"Mn–Mn": 3.52, "Ce–Mn": 3.81}, "lowest_mixture_of_other_formulas": [{"formula": "MnS2", "space_group": "P-3m1", "share_of_atoms": 0.538, "formation_energy_eV_per_atom": -0.782, "structure_is_by_analogy": true}, {"formula": "MnS", "space_group": "F-43m", "share_of_atoms": 0.256, "formation_energy_eV_per_atom": -1.12, "structure_is_from": "the Materials Project"}, {"formula": "Ce3S5", "space_group": "Pnma", "share_of_atoms": 0.205, "formation_energy_eV_per_atom": -2.314, "structure_is_by_analogy": true}], "energy_above_that_mixture_meV_per_atom": 73}, "notes_on_the_results": {"notes": ["Through its 6 S, Ce shares edges with 6 Mn, and corners with 6 Mn. Through its 6 S, Mn1 shares edges with 6 Mn, and corners with 6 Ce. Through its 6 S, Mn2 shares edges with 2 Ce and 6 Mn.", "The MnS in the mixture lies 45 meV per atom below its usual form, which is in space group Fm-3m (COD 9008675).", "The magnetic order is undecided, since the lowest states are too close to rank with confidence.", "In its magnetic order, a distortion strains the crystal by up to 0.9% and shifts atoms by up to 0.07 Å, which is averaged out in the structure that is given. Before that averaging, 2/3 of Mn2 has 6 S (2 at 2.37, 2 at 2.41 and 2 at 2.47 Å) and 1/3 has 6 S (2 at 2.36 and 4 at 2.48 Å); Ce has 6 S (2 at 2.73 and 4 at 2.76 Å)."]}, "run_times": {"relaxation_and_ground_state": ["The learned potential PET-OMat, first guess at the structure, which DFT may not use (13 atoms): 11 s on 4 vCPUs (Intel Xeon).", "r²SCAN single point (13 atoms, 50 k-points, spin-polarised): 30 s on 4 vCPUs (Intel Xeon).", "r²SCAN single point, 17 runs (spin-polarised): from 6 s (13 atoms, 196 k-points, light settings) to 99 s (26 atoms, 100 k-points, light settings) on 16 vCPUs, summing to 7.3 min.", "r²SCAN relaxation, 3 runs (spin-polarised, 8 steps): from 28 s (13 atoms, 196 k-points) to 2.9 min (26 atoms, 72 k-points) on 16 vCPUs (Intel Xeon), summing to 4.2 min.", "r²SCAN single point, 2 runs (spin-polarised, light settings): 2.2 min (26 atoms, 98 k-points) and 3.6 min (13 atoms, 196 k-points) on 16 vCPUs (Intel Xeon).", "r²SCAN single point with band energies (13 atoms, 336 k-points, bands at 242 k-points, spin-polarised): 56 s on 16 vCPUs (Intel Xeon).", "Together these used 4.9 vCPU-hours."]}}